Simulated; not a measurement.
{"formula": "Ni", "space_group": "P6_3/mmc", "property": "phonon-limited electrical resistivity", "method": {"name": "Harmonic phonons and their coupling to each spin's electrons by linear response in PBEsol, without spin–orbit coupling, and then the Boltzmann equation with the spins held in the ground state's order, whose result our own script scales to the converged plasma energies", "program": "dft", "known_error": "It leaves out magnons and disorder of the spins, and in our tests it gave 0.24 to 0.79 times the measured resistivities of seven magnets that are ordered at 300 K, and Fe's current a polarisation of 21%, against 77% measured in a film (arXiv:2412.20531)."}, "notes": ["The mesh of phonons stands for a supercell 12 Å wide.", "The resistivity that is given without an axis is the inverse of the conductivity's mean over directions, any mean free path is a mean too, and each plasma energy a root mean square.", "The current is shared between the spins by Ziman's formula, as if only phonons scattered, and no collision flipped a spin.", "Magnons and disorder of the spins are left out. They add to the resistivity and mix the two spins' currents, the more so the nearer the ordering temperature is, which isn't calculated here.", "A magnet's phonons are interpolated plainly, with no correction from the mesh for the Fermi surface, which can put λ a fifth or more off.", "These numbers are for spins that are held in order, which can itself make directions differ. If the real crystal orders only below 300 K, or not at all, then at 300 K its current isn't polarised, and any disordered moments may scatter more than the phonons do.", "It's in PBEsol since the DFT code's linear response in r²SCAN doesn't take magnets.", "The remaining notes are on the crystal's structure and ground state.", "A real form can lie above another if it is made at high pressure or temperature. DFT can also misrank two forms, as r²SCAN puts rutile above anatase, and hcp Co above bcc.", "r²SCAN can give a metal moments that are too large, or that the real one lacks, and can choose the wrong order."], "caution": "Some of these results are doubtful; see the notes after them.", "values": {"resistivity_300K_microohm_cm": 2.4, "resistivity_by_axis_300K_microohm_cm": {"a": 2.2, "c": 2.7}, "current_weighted_mean_free_path_300K_nm": 57, "currents_spin_polarisation_towards_the_majority_percent": 85, "largest_size_of_that_polarisation_along_any_direction_percent": 87, "carriers_by_spin": {"majority": {"plasma_energy_eV": 5.0, "states_at_fermi_level_per_eV_per_atom": 0.17, "electron_phonon_coupling_lambda": 0.063, "transport_electron_phonon_coupling": 0.063}, "minority": {"plasma_energy_eV": 4.3, "states_at_fermi_level_per_eV_per_atom": 1.99, "electron_phonon_coupling_lambda": 0.51, "transport_electron_phonon_coupling": 0.57}}}, "measured": ["Measured on Ni (fcc, Fm-3m): resistivity 6.9 μΩ cm (293 K).", "Measured on Ni (fcc, Fm-3m): resistivity 6.84 μΩ cm (273 to 298 K).", "Measured on Ni (Fm-3m): resistivity 6.9 μΩ cm (293 K, pure).", "Measured on Ni (Fm-3m): resistivity 7.2 μΩ cm (bulk).", "Measured on Ni (Fm-3m): resistivity 6.85 μΩ cm (298 K, 99.95% Ni + Co).", "Measured on Ni (Fm-3m): resistivity 6.9 μΩ cm (bulk).", "Measured on Ni (fcc, Fm-3m): resistivity 6.99 μΩ cm (295 K).", "Measured on Ni (Fm-3m): resistivity 6.844 μΩ cm (298 K)."], "structure": {"cell": {"a": 2.446, "c": 4.071}, "sites": [["Ni", "2c", "1/3", "2/3", 0.25]], "relaxed_in": "r²SCAN", "starting_structure": "a calculated one from the Materials Project"}, "ground_state": {"method": "r²SCAN", "program": "dft", "energy_above_hull_meV_per_atom": 47, "magnetic_order": "ferromagnetic"}, "notes_on_the_results": {"notes": ["The values aren't for the structure given, but for the one to which it relaxes again in PBEsol, where its volume is 1.3% smaller. The moments within its atoms' spheres are 16% below the ground state's, and its net moment is 0.63 μB per formula unit, against the ground state's 0.73.", "Any mean free path isn't scaled to the converged plasma energies, and its convergence wasn't checked. With an eighth of the points on the mesh for the Fermi surface, the resistivity differs by up to 6%. For any spin that carries much of the current, the full mesh's density of states is within 3% of the converged one. The phonons' own mesh wasn't refined. The phonons were calculated directly at none of the wavevectors that would double the primitive cell, so an instability there could be missed.", "The remaining notes are on the crystal's structure and ground state.", "The crystal lies 47 meV per atom above another structure of this formula, a measured one (COD 9013024) in space group Fm-3m."]}, "run_times": {"this_property": ["PBEsol single point (2 atoms, 486 k-points, spin-polarised): 5 s on 4 vCPUs (AMD EPYC).", "PBEsol relaxation, 2 runs (2 atoms, spin-polarised): 11 s (4,800 k-points, 5 steps) and 18 s (12,393 k-points, 4 steps) on 4 vCPUs (AMD EPYC).", "PBEsol DFPT electron–phonon coupling with its ground state and Boltzmann resistivity (2 atoms, 2,025 k-points, 75-point q-mesh, 38,400-point fine k- and q-mesh, spin-polarised): 40 min on 16 vCPUs (Intel Xeon).", "Together these used 11 vCPU-hours."]}}